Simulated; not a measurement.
{"formula": "Sb4Te3", "space_group": "R-3m", "property": "dilute substitutional solute", "of": {"solute": "Al"}, "method": {"name": "r²SCAN+rVV10 supercell, relaxed in a fixed cell and corrected for its strain", "program": "dft", "known_error": "In pure non-magnetic metals, plain r²SCAN missed 22 measured heats of solution by 0.13 eV on average and up to 0.5, 32 changes of volume by 0.6 Å³ and up to 3.8, with transition metals' the worst, and 18 bindings with a vacancy by 0.07 eV and up to 0.2, and all three heats at saturation were 0.3 to 0.7 eV too high; no compound was checked."}, "notes": ["One atom of Al took the place of one of Sb or Te in a supercell of 98 atoms that repeats every 11.4 Å, and the atoms were relaxed in the fixed cell. Each of seven unlike sites was calculated.", "An element's sites are numbered in the order in which the structure lists them.", "The values leave out spin–orbit coupling."], "caution": "Some of these results are doubtful; see the notes after them.", "values": {"replaces": "Sb", "site": ["Sb", "6c", 0, 0, 0.4626], "heat_of_solution_from_its_element_eV": -0.62, "chemical_potential_of_the_replaced_atom_for_that_heat_from_its_element_eV": 0.0, "heat_of_solution_at_saturation_eV": 0.38, "change_of_volume_Å3_per_solute_atom": -10.1}, "structure": {"cell": {"a": 4.302, "c": 84.315}, "sites": [["Sb", "6c", 0, 0, 0.0319], ["Sb", "6c", 0, 0, 0.2507], ["Sb", "6c", 0, 0, 0.3195], ["Sb", "6c", 0, 0, 0.4626], ["Te", "6c", 0, 0, 0.1058], ["Te", "6c", 0, 0, 0.1841], ["Te", "6c", 0, 0, 0.3958]], "relaxed_in": "r²SCAN+rVV10", "starting_structure": "a measured one from the Crystallography Open Database"}, "ground_state": {"method": "r²SCAN+rVV10", "program": "dft", "energy_above_hull_meV_per_atom": 2, "magnetic_order": "none"}, "notes_on_the_results": {"notes": ["Its heat of solution on Sb4 is −0.62 eV, counted from fcc Al (space group Fm-3m), so dissolving it gives off heat. That is for the growth of the host that favours the solute most, with a chemical potential, counted from the element at 0 K, of 0.00 eV for Sb, in equilibrium with elemental Sb. The heat would be −0.60 eV on Sb2, 0.43 eV on Sb3, 0.48 eV on Sb1, 0.70 eV on Te3, 0.84 eV on Te2 and 1.09 eV on Te1, in the growth that favours each. At saturation the heat on Sb4 is 0.38 eV, with chemical potentials, counted from the elements at 0 K, of −1.00 eV for Al and 0.00 eV for Sb, in equilibrium with elemental Sb, solid Sb₈Te₉ and solid Al₂SbTe₄ (structure by analogy). That heat depends on how stable solid Al₂SbTe₄ really is, for which only a predicted structure was used. The higher the heat at saturation, the less dissolves.", "With the Al on Sb4, relaxing moves the nearest atoms: 6 Te by 0.16 to 0.28 Å inwards. The Al ends 0.16 Å off the site, and as nearest neighbours has 6 Te at 2.82 to 2.91 Å. By the cell's stress and the host's bulk modulus, each atom of Al would shrink the crystal by 10.1 Å³, or 32% of a mean atom's volume. This state has no moments, and no run started with one on the solute.", "On Sb2 the Al would change the volume by −9.7 Å³, and has 6 Te at 2.84 to 2.89 Å. On Sb3 it would change the volume by −14.9 Å³, and has 6 Sb at 2.75 to 3.36 Å. On Sb1 it would change the volume by −15.4 Å³, and has 3 Sb at 2.76 Å. On Te3 it would change the volume by −18.8 Å³, and has 6 Sb at 2.79 to 3.25 Å.", "With the Al on Te1, a check fails. It seems to shift the Fermi level of so small a supercell, which can make its energy far too high. That bears only on a much dearer site's figure.", "No site between the atoms was calculated. Each cell was relaxed again after the Al had been pushed 0.3 Å off its place, so that no symmetry could hold it. That gained no more than 0.02 eV. A lower form may still have been missed. Zero-point motion and the entropy of vibrations are left out.", "Only the neutral solute was calculated. The host's bands only touch or overlap slightly, so the real crystal may have a gap, and a charged solute may then cost less.", "The remaining notes are on the crystal's structure and ground state.", "The ground state's bands, in r²SCAN+rVV10, touch or overlap only slightly, and that functional can close a real gap."]}, "run_times": {"this_property": ["Choice of a supercell: 2 s on 16 vCPUs (AMD EPYC).", "r²SCAN+rVV10 single point (14 atoms, 168 k-points): 2.4 min on 4 vCPUs (Intel Xeon 6975P-C).", "r²SCAN+rVV10 single point, 16 runs: from 25 s (14 atoms, 168 k-points) to 5.1 min (98 atoms, 24 k-points) on 16 vCPUs (AMD EPYC), summing to 46 min.", "r²SCAN+rVV10 relaxation in a fixed cell, 21 runs (98 atoms, 4 k-points): from 94 s (6 steps) to 3.5 min (10 steps) on 16 vCPUs, summing to 47 min.", "Together these used 25 vCPU-hours.", "Its runs, timed or not, include those on the perfect crystal, but not any shared ones behind its elements' energies and its competing phases."]}}